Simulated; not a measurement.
{"formula": "NaIrIO6", "space_group": "P312", "property": "effective masses", "method": {"name": "r²SCAN without spin–orbit coupling or phonons, as the bare bands' conductivity masses, averaged over each edge's carriers at 300 K", "program": "The DFT code and BoltzTraP2 26.3.1"}, "notes": ["A carrier's mass is the harmonic mean over directions.", "The distance to the next band is the least at one k-point, among the states within 0.1 eV of the edge.", "The masses are averaged over magnetic domains.", "Spin–orbit coupling on its heavy atoms can change the masses markedly.", "The moments are held in their order, which a real crystal may have lost at 300 K. Another order, even of nearly the same energy, can halve or double a heavy mass.", "Values are capped at 50 mₑ. A heavier mass is only rough, and the interpolation's noise can make it far too light.", "The remaining notes are on the crystal's structure and ground state.", "The magnetic orders were compared without spin–orbit coupling, which is strong on Ir, and can change which is lowest.", "r²SCAN can choose the wrong magnetic order, or give one to a crystal that really has none."], "caution": "Some of these results are doubtful; see the notes after them.", "structure": {"cell": {"a": 5.201, "c": 5.06}, "sites": [["Na", "1a", 0, 0, 0], ["Ir", "1d", "1/3", "2/3", 0.5], ["I", "1f", "2/3", "1/3", 0.5], ["O", "6l", 0.3718, 0.0081, 0.7088]], "relaxed_in": "r²SCAN", "starting_structure": "a calculated one from the Alexandria database"}, "values": {"electron_mass_mₑ": 7.4, "electron_masses_by_direction_mₑ": {"in the ab plane": 4.9, "along c": "over 50"}, "electron_density_of_states_mass_mₑ": 10, "effective_density_of_conduction_states_at_300_K_per_cm3": 8.4e+20, "distance_to_the_next_conduction_band_of_its_spin_eV": 1.35, "hole_mass_mₑ": 3.0, "hole_masses_by_direction_mₑ": {"in the ab plane": 2.1, "along c": 24}, "hole_density_of_states_mass_mₑ": 3.6, "effective_density_of_valence_states_at_300_K_per_cm3": 1.7e+20, "distance_to_the_next_valence_band_of_its_spin_eV": 0.21}, "ground_state": {"method": "r²SCAN", "program": "dft", "energy_above_hull_meV_per_atom": 58, "magnetic_order": "antiferromagnetic", "kind_of_order_is_decided_in_this_method": false}, "notes_on_the_results": {"notes": ["Electrons: 4.94 mₑ in the ab plane and 2900 along c, with a harmonic mean of 7.41. Their density-of-states mass, with all bands and valleys, is 10.4 mₑ. At the edge's own wavevector, the next band of its spin lies 1.43 eV higher. Among the states within 0.1 eV of the edge, that vertical distance falls to about 1.35 eV.", "The gap of these bands, 0.36 eV, is well under HSE06's, 1.60, so their edges may be other states than the real ones, or have other shapes.", "The magnetic cell is twice as large as the crystal's primitive cell. That folds the bands, so the next band can be the same one, brought from another wavevector.", "The remaining notes are on the crystal's structure and ground state.", "The magnetic order is undecided, since the lowest states are too close to rank with confidence.", "A distortion to a lower symmetry strains the crystal by up to 1.4% and shifts atoms by up to 0.06 Å, which is averaged out in the structure that is given.", "Without a U, the gap in r²SCAN of a compound with moments on an open d shell can be several times too narrow."], "on_the_method": {"known_error": "We have no test on magnets or on bands as narrow as its electrons', whose masses depend strongly on the functional, and whose real carriers often hop as small polarons."}}, "run_times": {"this_property": ["r²SCAN single point with band energies, 6 runs (18 atoms, 180 k-points, spin-polarised): from 14 s (bands at 1 k-point) to 2.7 min (bands at 320 k-points) on 16 vCPUs, summing to 9.4 min.", "BoltzTraP2, band interpolation and Boltzmann transport (18 atoms, 8 bands, 594 irreducible k-points): 6 s on 4 vCPUs (AMD EPYC).", "Together these used 2.5 vCPU-hours."]}}